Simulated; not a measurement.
{"formula": "HoSeF", "space_group": "Pnma", "property": "infrared spectrum", "method": {"name": "r²SCAN, from the harmonic vibrations at Γ and the Born charges", "program": "our DFT code", "known_error": "In our tests of r²SCAN on 200 measured infrared and Raman lines of 41 crystals, half of the frequencies were within 1.6% and nine in ten within 7%, soft ones worst, but no intensity was compared with a measurement; none of those tests used our PAW files with 4f in the core."}, "notes": ["By symmetry, the optical modes are 6Ag + 3B1g + 6B2g + 3B3g, seen in Raman spectra alone; 5B1u + 2B2u + 5B3u, seen in infrared spectra alone; and 3Au, seen in neither.", "Only a few kinds of bond are examined in naming a mode's motion, so it may also stretch others.", "The lines are at their harmonic, transverse frequencies. Stability away from Γ wasn't calculated. Intensities are areas, averaged over directions and for a mole of the formula as it's written. A relative one has the largest as 100, and is null where symmetry forbids the line. Brackets give the direction of the field that is absorbed. Only the main shares of the kinetic energy are given.", "The remaining notes are on the crystal's structure and ground state.", "Ho is calculated as trivalent, with its 4f electrons held in the core, so their moment and levels are left out. Its PAW file is pslibrary's, regenerated with an added f projector that was set by agreement with VASP.", "The gap in r²SCAN is usually too narrow, but the 4f levels that are left out, above all Pr's and Tb's, can really lie inside a wide gap, and make the real one narrower still."], "caution": "The crystal's structure or ground state is in some doubt; see the notes after the results.", "structure": {"cell": {"a": 9.878, "b": 4.067, "c": 6.273}, "sites": [["Ho", "4c", 0.0781, 0.25, 0.2326], ["Se", "4c", 0.3339, 0.25, 0.0343], ["F", "4c", 0.4673, 0.25, 0.5913]], "relaxed_in": "r²SCAN", "starting_structure": "a calculated one from the Materials Project"}, "values": {"infrared_active_lines": 12, "strongest_line_cm-1": 305, "its_intensity_km_per_mol": 235, "total_intensity_km_per_mol": 967, "highest_polar_longitudinal_frequency_cm-1": 396, "lines": [{"frequency_cm-1": 36, "symmetry": "Au", "relative_intensity": null, "raman_active": false, "kinetic_energy": "Ho 74%, Se 19%"}, {"frequency_cm-1": 62, "symmetry": "B3u (∥ a)", "relative_intensity": 0, "raman_active": false, "kinetic_energy": "Ho 75%, Se 18%"}, {"frequency_cm-1": 67, "symmetry": "Ag", "relative_intensity": null, "raman_active": true, "kinetic_energy": "Ho 56%, F 26%, Se 18%"}, {"frequency_cm-1": 82, "symmetry": "B3g", "relative_intensity": null, "raman_active": true, "kinetic_energy": "Ho 51%, Se 49%"}, {"frequency_cm-1": 85, "symmetry": "B2g", "relative_intensity": null, "raman_active": true, "kinetic_energy": "F 61%, Ho 27%"}, {"frequency_cm-1": 85, "symmetry": "B1g", "relative_intensity": null, "raman_active": true, "kinetic_energy": "Ho 62%, Se 37%"}, {"frequency_cm-1": 98, "symmetry": "Ag", "relative_intensity": null, "raman_active": true, "kinetic_energy": "F 71%, Ho 29%"}, {"frequency_cm-1": 110, "symmetry": "B2u (∥ b)", "relative_intensity": 32, "raman_active": false, "kinetic_energy": "Se 70%, Ho 29%"}, {"frequency_cm-1": 110, "symmetry": "B1u (∥ c)", "relative_intensity": 5, "raman_active": false, "kinetic_energy": "Ho 70%, F 16%"}, {"frequency_cm-1": 111, "symmetry": "B2g", "relative_intensity": null, "raman_active": true, "kinetic_energy": "Ho 46%, F 36%, Se 18%"}, {"frequency_cm-1": 118, "symmetry": "Au", "relative_intensity": null, "raman_active": false, "kinetic_energy": "Se 81%, Ho 17%"}, {"frequency_cm-1": 122, "symmetry": "Ag", "relative_intensity": null, "raman_active": true, "kinetic_energy": "Se 75%, Ho 23%"}, {"frequency_cm-1": 122, "symmetry": "B3g", "relative_intensity": null, "raman_active": true, "kinetic_energy": "Se 51%, Ho 48%"}, {"frequency_cm-1": 125, "symmetry": "B1g", "relative_intensity": null, "raman_active": true, "kinetic_energy": "Se 63%, Ho 37%"}, {"frequency_cm-1": 144, "symmetry": "B1u (∥ c)", "relative_intensity": 51, "raman_active": false, "kinetic_energy": "Se 55%, Ho 37%"}, {"frequency_cm-1": 150, "symmetry": "B3u (∥ a)", "relative_intensity": 40, "raman_active": false, "kinetic_energy": "Se 59%, Ho 34%"}, {"frequency_cm-1": 151, "symmetry": "B2g", "relative_intensity": null, "raman_active": true, "kinetic_energy": "Se 80%, Ho 20%"}, {"frequency_cm-1": 155, "symmetry": "Ag", "relative_intensity": null, "raman_active": true, "kinetic_energy": "Ho 77%, Se 22%"}, {"frequency_cm-1": 164, "symmetry": "B1u (∥ c)", "relative_intensity": 19, "raman_active": false, "kinetic_energy": "Se 65%, F 28%"}, {"frequency_cm-1": 168, "symmetry": "B2g", "relative_intensity": null, "raman_active": true, "kinetic_energy": "Ho 94%"}, {"frequency_cm-1": 174, "symmetry": "B3u (∥ a)", "relative_intensity": 66, "raman_active": false, "kinetic_energy": "Se 72%, Ho 25%"}, {"frequency_cm-1": 184, "symmetry": "B3u (∥ a)", "relative_intensity": 5, "raman_active": false, "kinetic_energy": "F 85%"}, {"frequency_cm-1": 192, "symmetry": "Ag", "relative_intensity": null, "raman_active": true, "kinetic_energy": "Se 82%, Ho 16%"}, {"frequency_cm-1": 214, "symmetry": "B2g", "relative_intensity": null, "raman_active": true, "kinetic_energy": "Se 87%"}, {"frequency_cm-1": 217, "symmetry": "B1u (∥ c)", "relative_intensity": 5, "raman_active": false, "kinetic_energy": "F 52%, Se 31%, Ho 17%"}, {"frequency_cm-1": 305, "symmetry": "Au", "relative_intensity": null, "raman_active": false, "kinetic_energy": "F 91%", "motion": "stretches Ho–F"}, {"frequency_cm-1": 305, "symmetry": "B2u (∥ b)", "relative_intensity": 100, "raman_active": false, "kinetic_energy": "F 91%", "motion": "stretches Ho–F"}, {"frequency_cm-1": 326, "symmetry": "B3u (∥ a)", "relative_intensity": 15, "raman_active": false, "kinetic_energy": "F 90%", "motion": "stretches Ho–F"}, {"frequency_cm-1": 339, "symmetry": "B1u (∥ c)", "relative_intensity": 74, "raman_active": false, "kinetic_energy": "F 89%", "motion": "stretches Ho–F"}, {"frequency_cm-1": 369, "symmetry": "Ag", "relative_intensity": null, "raman_active": true, "kinetic_energy": "F 99%", "motion": "stretches Ho–F"}, {"frequency_cm-1": 370, "symmetry": "B2g", "relative_intensity": null, "raman_active": true, "kinetic_energy": "F 99%", "motion": "stretches Ho–F"}, {"frequency_cm-1": 474, "symmetry": "B1g", "relative_intensity": null, "raman_active": true, "kinetic_energy": "F 99%", "motion": "stretches Ho–F"}, {"frequency_cm-1": 474, "symmetry": "B3g", "relative_intensity": null, "raman_active": true, "kinetic_energy": "F 99%", "motion": "stretches Ho–F"}]}, "ground_state": {"method": "r²SCAN", "program": "our DFT code", "energy_above_hull_meV_per_atom": 0, "magnetic_order_without_4f_moments": "none"}, "notes_on_the_results": {"notes": ["The Born charges, as means over directions and each element's atoms, are 3.94 for Ho, −2.23 for Se and −1.71 for F. A line's dipole needn't follow from the mean Born charges, since their principal values run from −2.95 to −1.86 for Se and from −2.25 to −0.99 for F.", "The remaining notes are on the crystal's structure and ground state.", "Learned potentials relaxed some other structures of this formula and put them higher, and DFT didn't calculate them, so one may still be lower."]}, "run_times": {"this_property": ["Our DFT code, r²SCAN DFPT Γ-point phonons, permittivity and Born charges with their ground state (12 atoms, 36 k-points, 384-point k-mesh for the field's response in a reduced basis): 4.5 min on 16 vCPUs (Intel Xeon)."]}}